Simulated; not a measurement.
{"material": "amorphous SiO₂/largely crystalline HfO₂ with an oxide layer of 50% Ce and 50% Ga", "family": "dipole layers between amorphous silica and largely crystalline hafnia", "design": {"dopant": "Ce", "codopant": "Ga", "share": 50}, "added_cations_1e14_per_cm2": {"Ce": 3.63, "Ga": 3.63}, "method": "Learned potentials made this structure. NEP89 quenched the two films, and PET-MAD relaxed them, and then, with every mass set to 25 u, melted the middle of the stack at 5000 K, held it at 3200 K for 4.5 ps, cooled it to 1400 K in 9 ps and then to 100 K, and relaxed it. r²SCAN at 500 eV (PAW, Γ point, dipole correction) then relaxed it for up to 12 steps, towards 0.12 eV/Å. Atoms tagged 0 stayed where the potentials put them, and those tagged 2 moved as one body. The undoped stacks' and crystalline oxides' values were calculated beforehand in the DFT code, with the same PAW files. A threshold shift is the vacuum step of a blank, which is the same stack with a layer of HfO₂, less this stack's.", "check_against_measurements": "This method missed its check: for six elements, differences between mean shifts were 0.32 V off, where 0.25 was allowed and predicting no change gives 0.44. That supports a large change's direction, and not its size. The other quantities are unchecked. No measured shift was compared for Ce. No measured shift was compared for Ga.", "limits": "There is no silicon channel, gate metal or fixed charge, and the layer was put at the interface by hand. The potentials have no explicit long-range electrostatics. PET-MAD's energies favour large dipoles more than r²SCAN's do, so it probably exaggerates differences between layers. The slab's free faces can set its gap. The melt's height is fixed by an assumed volume for each oxide, which the added thickness mostly repeats.", "note": "This is one small glass. Its step scatters from glass to glass by 0.6 to 1.2 V, depending on the layer, so only the mean of many is a prediction. A state's shares are as the DFT code divides it among the atoms, and another division would give other shares.", "zero_of_the_shifts": "The blank only adds HfO₂ to HfO₂, which should shift nothing, yet its vacuum step lies 0.26 ± 0.05 V from that of the stack with no layer, for an unknown cause. So the zero of these shifts is unsure by about that much, and those from the blank were mostly more negative than the measured ones. This layer's mean shift is negative from the blank and positive from the stack with no layer, so the calculation doesn't show which way it moves a threshold.", "threshold_shift_of_all_cells_V": {"mean": -0.253, "standard_error": 0.059, "cells": 126, "mean_from_the_stack_with_no_layer": 0.024}, "r2SCAN": {"vacuum_step_hafnia_less_silica_eV": -1.782, "slab_gap_eV": 1.083, "highest_filled_state_shares": {"Si": 0.04, "O": 0.94, "Hf": 0.01, "Ce": 0.0, "Ga": 0.01}, "lowest_empty_state_shares": {"Si": 0.0, "O": 0.05, "Hf": 0.0, "Ce": 0.95, "Ga": 0.0}, "threshold_shift_V": -0.36, "largest_force_left_eV_per_angstrom": 0.068, "dopants": {"Ce": {"effective_coordination_number": 4.47, "oxygen_bond_angstrom": 2.188, "share_of_its_oxygens_on_Si": 0.37, "share_of_its_oxygens_on_Hf": 0.58}, "Ga": {"effective_coordination_number": 3.92, "oxygen_bond_angstrom": 1.858, "share_of_its_oxygens_on_Si": 0.4, "share_of_its_oxygens_on_Hf": 0.53}}, "Si_O_Si_bridges": 39, "oxygens_on_one_Si": 18, "O_O_bonds": 0}, "structure_from_the_learned_potentials": {"cell_angstrom": [10.5, 10.5, 29.0], "elements": "Si Si O O O Si O Si Si O O Si O O Si O O O O O O Si O O Si Si Si Si O O O Si O O O O Si O Si O O O O O Si O O O Si O O Si O Si O O Si O O O Si O Si O O O O O Si O Si O Hf O Hf O O O O O O O O O Hf Hf Hf Hf O O O O O O O Hf Hf Hf O O O O O Hf Hf O O O O Hf O Hf O O O Hf O Hf Hf O Hf O O Hf O O O O Hf Hf Hf O Hf O O O O O Hf O Hf O O O Ce O O O Ce O Ce O O O O O O O Ga Ga Ce O Ga Ga O O", "tags": "1101001110111000010010110100001001100010000000110111110001011111001110111111111111212121212221121122212222212222121221221212122121211121211112221111111111111111111111", "positions_angstrom": [[1.426, 3.8, 15.845], [5.777, 7.568, 9.413], [6.332, 1.3, 5.119], [5.112, 3.192, 13.288], [5.314, 8.679, 8.326], [4.929, 1.329, 5.973], [4.959, 1.886, 11.046], [8.01, 3.596, 10.48], [0.39, 1.62, 13.031], [9.841, 3.925, 6.846], [6.539, 3.97, 11.081], [8.178, 0.957, 11.967], [1.509, 3.837, 11.296], [1.359, 10.039, 5.366], [8.41, 9.022, 7.313], [3.289, 8.158, 5.546], [5.456, 6.79, 6.342], [9.168, 4.344, 11.231], [3.045, 9.826, 7.559], [9.927, 9.384, 6.884], [4.493, 6.747, 9.95], [8.284, 3.799, 7.308], [2.63, 1.805, 9.96], [1.37, 0.794, 14.003], [10.483, 0.13, 6.011], [10.051, 7.512, 12.351], [7.74, 1.018, 5.893], [6.879, 6.454, 7.037], [4.402, 2.863, 6.053], [0.426, 1.409, 6.881], [0.533, 1.516, 11.371], [3.821, 6.833, 6.325], [3.861, 0.31, 5.282], [3.328, 8.728, 13.987], [2.738, 6.213, 12.513], [8.003, 7.577, 6.708], [0.567, 2.962, 7.272], [3.082, 6.84, 7.803], [1.235, 2.557, 10.335], [7.867, 2.301, 6.88], [8.279, 9.181, 8.905], [9.19, 0.723, 5.14], [6.716, 6.516, 8.656], [3.444, 5.372, 5.698], [4.472, 10.071, 8.332], [1.948, 3.514, 6.698], [9.36, 0.968, 13.136], [4.194, 10.214, 9.892], [2.856, 9.693, 5.928], [0.95, 8.235, 11.856], [8.177, 1.978, 10.734], [3.479, 5.841, 8.984], [6.558, 8.203, 10.656], [6.683, 7.548, 16.64], [8.104, 3.951, 8.9], [0.556, 2.949, 8.89], [3.469, 4.04, 6.648], [0.334, 3.15, 13.459], [7.447, 10.14, 6.675], [10.218, 6.083, 13.013], [5.169, 3.361, 11.677], [7.692, 7.79, 17.994], [2.559, 5.041, 11.419], [4.007, 4.35, 11.188], [3.98, 4.497, 8.153], [5.157, 0.792, 7.506], [2.226, 5.775, 9.972], [8.252, 9.979, 11.379], [3.68, 0.938, 10.846], [7.414, 4.981, 6.612], [8.113, 8.701, 10.453], [9.108, 7.567, 10.992], [7.651, 6.681, 19.752], [2.049, 5.479, 19.719], [7.73, 1.788, 19.654], [4.211, 1.034, 15.281], [1.042, 7.286, 15.276], [2.481, 9.486, 16.348], [6.359, 5.268, 19.397], [2.284, 0.326, 19.865], [9.461, 5.568, 19.286], [0.474, 2.951, 18.495], [2.384, 9.627, 23.872], [9.331, 9.176, 16.37], [2.382, 2.943, 22.347], [2.277, 3.922, 18.488], [5.882, 8.192, 22.352], [9.154, 9.432, 18.456], [4.133, 6.788, 21.866], [7.313, 0.228, 18.302], [9.384, 9.623, 23.877], [7.632, 9.31, 22.06], [2.382, 1.567, 23.819], [0.39, 7.901, 18.071], [5.936, 7.811, 20.215], [4.135, 0.278, 23.444], [2.273, 9.364, 18.367], [9.56, 4.238, 17.537], [2.383, 6.817, 23.822], [0.633, 9.31, 22.057], [0.636, 6.79, 21.866], [9.208, 0.333, 19.934], [0.632, 4.06, 22.054], [5.883, 2.944, 22.347], [7.634, 0.276, 23.445], [2.38, 4.375, 23.873], [7.631, 6.79, 21.866], [2.269, 8.078, 20.149], [4.132, 1.539, 21.863], [7.633, 5.527, 23.446], [0.635, 1.538, 21.861], [9.383, 2.943, 22.346], [2.609, 2.75, 20.123], [5.884, 4.372, 23.876], [5.894, 2.374, 20.298], [4.132, 5.527, 23.448], [7.634, 1.539, 21.862], [5.617, 0.344, 17.018], [0.634, 5.526, 23.445], [9.383, 6.814, 23.82], [0.486, 1.369, 19.738], [4.133, 4.061, 22.059], [9.161, 5.871, 16.564], [9.383, 8.193, 22.351], [5.012, 2.122, 17.997], [4.136, 9.313, 22.056], [9.383, 1.563, 23.815], [9.42, 8.526, 13.467], [2.384, 8.193, 22.35], [4.107, 1.357, 19.73], [0.634, 0.278, 23.443], [1.349, 5.051, 16.988], [5.915, 4.158, 17.669], [10.387, 3.343, 15.927], [5.882, 9.621, 23.881], [0.451, 10.438, 18.24], [9.384, 4.373, 23.874], [7.431, 7.683, 15.209], [6.736, 2.53, 14.348], [9.338, 2.776, 20.31], [0.547, 6.778, 19.746], [5.884, 1.561, 23.814], [7.634, 4.061, 22.057], [5.88, 6.812, 23.822], [4.207, 6.607, 19.527], [9.314, 8.086, 20.172], [6.913, 1.006, 12.97], [8.098, 3.756, 13.94], [8.129, 9.628, 14.593], [3.272, 7.511, 17.807], [2.968, 8.332, 11.912], [3.152, 0.08, 12.087], [4.258, 10.211, 18.523], [5.906, 6.146, 16.87], [2.576, 4.186, 14.726], [5.537, 3.484, 15.786], [7.057, 0.92, 15.644], [7.796, 3.251, 18.0], [3.839, 2.886, 15.259], [10.071, 7.408, 16.347], [2.939, 7.227, 15.662], [5.709, 8.877, 16.577], [9.569, 4.392, 13.011], [2.777, 10.42, 14.754], [4.098, 4.688, 18.267], [2.472, 2.762, 16.691]]}, "structure_after_r2SCAN": {"cell_angstrom": [10.5, 10.5, 29.0], "elements": "Si Si O O O Si O Si Si O O Si O O Si O O O O O O Si O O Si Si Si Si O O O Si O O O O Si O Si O O O O O Si O O O Si O O Si O Si O O Si O O O Si O Si O O O O O Si O Si O Hf O Hf O O O O O O O O O Hf Hf Hf Hf O O O O O O O Hf Hf Hf O O O O O Hf Hf O O O O Hf O Hf O O O Hf O Hf Hf O Hf O O Hf O O O O Hf Hf Hf O Hf O O O O O Hf O Hf O O O Ce O O O Ce O Ce O O O O O O O Ga Ga Ce O Ga Ga O O", "tags": "1101001110111000010010110100001001100010000000110111110001011111001110111111111111212121212221121122212222212222121221221212122121211121211112221111111111111111111111", "positions_angstrom": [[1.108, 4.343, 15.958], [5.744, 7.543, 9.41], [6.332, 1.3, 5.119], [4.96, 3.49, 13.185], [5.314, 8.679, 8.326], [4.929, 1.329, 5.973], [4.912, 2.007, 11.06], [7.875, 3.823, 10.49], [0.164, 1.781, 13.026], [9.841, 3.925, 6.846], [6.344, 4.19, 10.909], [7.952, 1.141, 12.023], [1.327, 3.92, 11.318], [1.359, 10.039, 5.366], [8.41, 9.022, 7.313], [3.289, 8.158, 5.546], [5.456, 6.79, 6.342], [8.912, 4.689, 11.297], [3.045, 9.826, 7.559], [9.927, 9.384, 6.884], [4.461, 6.723, 9.938], [8.284, 3.799, 7.308], [2.557, 1.859, 10.044], [1.193, 1.025, 13.994], [10.483, 0.13, 6.011], [9.806, 7.759, 12.632], [7.74, 1.018, 5.893], [6.879, 6.454, 7.037], [4.402, 2.863, 6.053], [0.426, 1.409, 6.881], [0.387, 1.611, 11.389], [3.821, 6.833, 6.325], [3.861, 0.31, 5.282], [3.098, 9.01, 14.231], [2.514, 6.34, 12.384], [8.003, 7.577, 6.708], [0.567, 2.962, 7.272], [3.082, 6.84, 7.803], [1.153, 2.61, 10.364], [7.867, 2.301, 6.88], [8.279, 9.181, 8.905], [9.19, 0.723, 5.14], [6.716, 6.516, 8.656], [3.444, 5.372, 5.698], [4.472, 10.071, 8.332], [1.948, 3.514, 6.698], [9.186, 1.019, 13.124], [4.196, 10.307, 9.885], [2.856, 9.693, 5.928], [0.752, 8.498, 12.324], [8.056, 2.245, 10.894], [3.445, 5.83, 8.98], [6.507, 8.2, 10.653], [6.167, 8.082, 16.828], [8.104, 3.951, 8.9], [0.556, 2.949, 8.89], [3.469, 4.04, 6.648], [-0.028, 3.286, 13.479], [7.447, 10.14, 6.675], [9.941, 6.301, 13.248], [5.036, 3.541, 11.578], [7.204, 8.324, 18.15], [2.367, 5.137, 11.319], [3.807, 4.434, 11.065], [3.98, 4.497, 8.153], [5.157, 0.792, 7.506], [2.092, 5.792, 9.843], [7.866, 10.217, 11.31], [3.672, 1.013, 10.845], [7.414, 4.981, 6.612], [7.999, 8.856, 10.48], [9.064, 7.873, 11.163], [7.239, 7.24, 19.901], [1.594, 6.082, 19.835], [7.281, 2.359, 19.818], [3.842, 1.421, 15.476], [0.656, 7.854, 15.415], [2.081, 9.951, 16.545], [5.977, 5.838, 19.477], [1.82, 0.94, 20.027], [9.039, 6.146, 19.413], [0.023, 3.597, 18.624], [1.926, 10.227, 24.026], [8.9, 9.698, 16.539], [1.924, 3.543, 22.5], [1.844, 4.528, 18.646], [5.424, 8.792, 22.506], [8.703, 10.018, 18.605], [3.674, 7.388, 22.02], [6.893, 0.775, 18.466], [8.926, 10.223, 24.03], [7.174, 9.91, 22.213], [1.924, 2.166, 23.972], [0.016, 8.46, 18.214], [5.5, 8.371, 20.372], [3.676, 0.877, 23.597], [1.83, 9.95, 18.575], [9.09, 4.795, 17.67], [1.925, 7.417, 23.975], [0.174, 9.91, 22.21], [0.177, 7.389, 22.019], [8.776, 0.928, 20.09], [0.174, 4.66, 22.207], [5.424, 3.543, 22.5], [7.176, 0.876, 23.598], [1.922, 4.975, 24.026], [7.173, 7.39, 22.019], [1.793, 8.685, 20.333], [3.673, 2.139, 22.016], [7.175, 6.126, 23.599], [0.177, 2.138, 22.014], [8.925, 3.542, 22.5], [2.143, 3.349, 20.272], [5.426, 4.971, 24.029], [5.441, 2.991, 20.433], [3.674, 6.127, 23.601], [7.176, 2.138, 22.015], [5.199, 0.821, 17.198], [0.175, 6.126, 23.598], [8.925, 7.413, 23.973], [0.036, 1.982, 19.877], [3.675, 4.661, 22.212], [8.773, 6.452, 16.737], [8.925, 8.792, 22.504], [4.585, 2.647, 18.112], [3.678, 9.913, 22.209], [8.925, 2.162, 23.968], [9.006, 8.724, 13.679], [1.926, 8.793, 22.503], [3.657, 1.959, 19.883], [0.176, 0.877, 23.596], [1.224, 5.676, 16.989], [5.469, 4.668, 17.768], [10.04, 4.037, 16.029], [5.424, 10.221, 24.034], [0.001, 11.027, 18.401], [8.925, 4.973, 24.027], [6.884, 8.243, 15.396], [6.369, 2.88, 14.432], [8.868, 3.374, 20.443], [0.105, 7.379, 19.909], [5.426, 2.161, 23.967], [7.175, 4.661, 22.21], [5.422, 7.412, 23.975], [3.816, 7.141, 19.731], [8.87, 8.679, 20.309], [6.756, 1.268, 13.12], [7.802, 4.011, 14.037], [7.773, 10.053, 14.675], [2.871, 8.078, 18.093], [2.757, 8.499, 12.119], [3.147, 0.169, 12.108], [3.808, 10.79, 18.74], [5.397, 6.655, 16.99], [2.228, 4.467, 14.774], [5.143, 3.925, 15.858], [6.634, 1.275, 15.773], [7.348, 3.796, 18.102], [3.426, 3.238, 15.529], [9.69, 7.976, 16.479], [2.529, 7.696, 15.991], [5.127, 9.344, 16.856], [9.286, 4.61, 13.084], [2.505, 10.711, 14.898], [3.711, 5.183, 18.523], [2.057, 3.272, 16.902]]}, "run_times": ["melt and quench of 2 cells with the learned potential PET-MAD, 64 runs (166 atoms): 2,570 to 5,156 s each on 4 vCPUs (AMD EPYC, Intel Xeon).", "r²SCAN relaxation, 128 runs (166 atoms): 388 to 4,850 s each on 16 vCPUs (AMD EPYC, Intel Xeon).", "HSE06 single point, 4 runs (166 atoms): 879 to 1,239 s each on 16 vCPUs (AMD EPYC, Intel Xeon)."]}